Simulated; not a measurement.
{"formula": "Pd5In3", "space_group": "Pbam", "property": "relaxed structure and formation energy", "method": {"name": "r²SCAN", "program": "dft", "known_error": "On alloys and other crystals with few anions or none in our tests, it missed measured formation enthalpies by 0.05 eV per atom and volumes by 1.5% on average."}, "notes": ["A learned potential took the relaxation's first steps, and DFT finished it. No distortion of lower symmetry was looked for, except any that an order of spins or orbitals brings, so the crystal may be unstable against one.", "The hull is built from a list of measured and predicted phases of these elements, in the same method. Most of those were relaxed by a learned potential and then loosely by DFT, which in a few left the potential's cell as it was.", "In our tests the cohesive energies of 22 transition metals missed by 0.4 eV per atom on average, and a compound carries its elements' errors in proportion.", "The states at the Fermi level are averaged over about 0.1 eV.", "A label such as Pd1 counts that element's sites, in the structure's order.", "The formation energy is relative to fcc Pd (ferromagnetic in r²SCAN, unlike the real metal; the moments lower it by about 10 meV per atom) and tetragonal In.", "Our list of phases has no other structure of this formula, so none was compared."], "values": {"formation_energy_eV_per_atom": -0.58, "energy_above_hull_meV_per_atom": 0, "cohesive_energy_eV_per_atom": 4.04, "band_gap_eV": 0.0, "states_at_fermi_level_per_eV_per_atom": 0.41, "unenhanced_sommerfeld_coefficient_mJ_per_K2_per_mol_of_atoms": 0.96, "density_g_per_cm3": 10.88, "volume_Å3_per_atom": 16.72, "magnetic_order": "none", "dimensions_of_bonding": 3, "is_polar": false, "nearest_neighbours_Å": {"Pd–In": 2.69}, "neighbours": {"Pd1": "6 In (2 at 2.83 and 4 at 2.84 Å) and 6 Pd (2 at 2.88 and 4 at 2.99 Å) [cuboctahedron]", "Pd2": "5 In (1 at 2.75, 2 at 2.80 and 2 at 2.84 Å) and 7 Pd at 2.83 to 3.00 Å [cuboctahedron]", "Pd3": "6 In at 2.69 to 2.97 Å and 6 Pd (4 at 2.99 and 2 at 3.00 Å)", "In1": "8 Pd (4 at 2.69, 2 at 2.75 and 2 at 2.83 Å) and 4 In at 3.22 Å [distorted cuboctahedron]", "In2": "10 Pd at 2.74 to 2.97 Å and 2 In at 3.22 Å [cuboctahedron]"}, "lowest_mixture_of_other_formulas": [{"formula": "Pd13In9", "space_group": "P-3m1", "share_of_atoms": 0.55, "formation_energy_eV_per_atom": -0.588, "structure_is_by_analogy": true}, {"formula": "Pd2In", "space_group": "Pnma", "share_of_atoms": 0.45, "formation_energy_eV_per_atom": -0.566, "structure_is_from": "the Materials Project"}], "energy_above_that_mixture_meV_per_atom": -1}, "measured": ["Measured at an unlisted temperature: a = 5.600 Å, b = 11.020 Å and c = 4.239 Å (Zeitschrift für Metallkunde 50, 534, 1959; COD 1539292). The relaxed volume is 2.2% larger. Only the cell is compared, since that entry's coordinates are uncertain.", "Measured: volume 16.35 Å³/atom (diffraction)."], "structure": {"cell": {"a": 5.656, "b": 11.137, "c": 4.246}, "sites": [["Pd", "2a", 0, 0, 0], ["Pd", "4g", 0.0683, 0.256, 0], ["Pd", "4h", 0.1981, 0.6095, 0.5], ["In", "2c", 0, 0.5, 0], ["In", "4h", 0.1779, 0.8574, 0.5]], "relaxed_in": "r²SCAN", "before_relaxation": {"source": "a calculated one from the Materials Project", "space_group": "Pbam", "cell": {"a": 5.683, "b": 11.215, "c": 4.223}, "sites": [["Pd", "2a", 0, 0, 0], ["Pd", "4g", 0.064, 0.2561, 0], ["Pd", "4h", 0.2023, 0.6094, 0.5], ["In", "2c", 0, 0.5, 0], ["In", "4h", 0.1806, 0.857, 0.5]]}}, "notes_on_the_results": {"notes": ["The relaxed crystal is itself among the listed phases, one from the Materials Project, and the Materials Project or the COD lists a sample in its space group.", "No lower state came from starting with parallel spins."]}, "run_times": {"relaxation_and_ground_state": ["The learned potential PET-MAD, first guess at the structure, which DFT may not use (16 atoms): 16 s on 4 vCPUs (Intel Xeon).", "r²SCAN single point, 2 runs (16 atoms): 19 s (140 k-points, light settings) and 32 s (32 k-points, spin-polarised) on 4 vCPUs (AMD EPYC).", "r²SCAN single point, 3 runs (16 atoms): from 14 s to 30 s (both of those: 140 k-points, spin-polarised, light settings) on 16 vCPUs (AMD EPYC), summing to 65 s.", "r²SCAN relaxation (16 atoms, 140 k-points, 6 steps): 43 s on 16 vCPUs (AMD EPYC).", "r²SCAN single point with band energies (16 atoms, 180 k-points, bands at 177 k-points): 23 s on 16 vCPUs (AMD EPYC).", "Together these used 39 vCPU-minutes."]}}